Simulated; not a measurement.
{"material": "amorphous SiO₂/largely crystalline HfO₂ with an oxide layer of 50% Ca and 50% Ta", "family": "dipole layers between amorphous silica and largely crystalline hafnia", "design": {"dopant": "Ta", "codopant": "Ca", "share": 50}, "added_cations_1e14_per_cm2": {"Ca": 3.63, "Ta": 3.63}, "method": "Learned potentials made this structure. NEP89 quenched the two films, and PET-MAD relaxed them, and then, with every mass set to 25 u, melted the middle of the stack at 5000 K, held it at 3200 K for 4.5 ps, cooled it to 1400 K in 9 ps and then to 100 K, and relaxed it. r²SCAN at 500 eV (PAW, Γ point, dipole correction) then relaxed it for up to 12 steps, towards 0.12 eV/Å. Atoms tagged 0 stayed where the potentials put them, and those tagged 2 moved as one body. The undoped stacks' and crystalline oxides' values were calculated beforehand in the DFT code, with the same PAW files. A threshold shift is the vacuum step of a blank, which is the same stack with a layer of HfO₂, less this stack's.", "check_against_measurements": "This method missed its check: for six elements, differences between mean shifts were 0.32 V off, where 0.25 was allowed and predicting no change gives 0.44. That supports a large change's direction, and not its size. The other quantities are unchecked. No measured shift was compared for Ca.", "limits": "There is no silicon channel, gate metal or fixed charge, and the layer was put at the interface by hand. The potentials have no explicit long-range electrostatics. PET-MAD's energies favour large dipoles more than r²SCAN's do, so it probably exaggerates differences between layers. The slab's free faces can set its gap. The melt's height is fixed by an assumed volume for each oxide, which the added thickness mostly repeats.", "note": "This is one small glass. Its step scatters from glass to glass by 0.6 to 1.2 V, depending on the layer, so only the mean of many is a prediction. A state's shares are as the DFT code divides it among the atoms, and another division would give other shares.", "zero_of_the_shifts": "The blank only adds HfO₂ to HfO₂, which should shift nothing, yet its vacuum step lies 0.26 ± 0.05 V from that of the stack with no layer, for an unknown cause. So the zero of these shifts is unsure by about that much, and those from the blank were mostly more negative than the measured ones.", "threshold_shift_of_all_cells_V": {"mean": -0.554, "standard_error": 0.076, "cells": 128, "mean_from_the_stack_with_no_layer": -0.289}, "r2SCAN": {"vacuum_step_hafnia_less_silica_eV": -1.419, "slab_gap_eV": 3.305, "highest_filled_state_shares": {"O": 0.95, "Si": 0.04, "Hf": 0.0, "Ca": 0.01, "Ta": 0.0}, "lowest_empty_state_shares": {"O": 0.39, "Si": 0.0, "Hf": 0.17, "Ca": 0.01, "Ta": 0.42}, "threshold_shift_V": 0.129, "largest_force_left_eV_per_angstrom": 0.118, "dopants": {"Ca": {"effective_coordination_number": 4.68, "oxygen_bond_angstrom": 2.34, "share_of_its_oxygens_on_Si": 0.38, "share_of_its_oxygens_on_Hf": 0.38}, "Ta": {"effective_coordination_number": 5.13, "oxygen_bond_angstrom": 1.958, "share_of_its_oxygens_on_Si": 0.05, "share_of_its_oxygens_on_Hf": 0.75}}, "Si_O_Si_bridges": 46, "oxygens_on_one_Si": 4, "O_O_bonds": 0}, "structure_from_the_learned_potentials": {"cell_angstrom": [10.5, 10.5, 29.0], "elements": "O O O Si O Si Si Si Si O O O Si O O Si O O Si O Si O O Si O Si O Si O Si O O O O O Si O O Si O Si O O O O O O Si O O O O O O O Si O Si Si Si Si O Si O O O O O Si O O O O Hf O Hf Hf O O O O O O O O O Hf Hf O O O Hf O Hf O O O O Hf O Hf O O O Hf O Hf Hf O O O O Hf Hf Hf O Hf Hf O Hf O O O Hf Hf Hf O O O Hf O Hf O O O O O O O O Hf O O O O Ca O Ta O O O O O O O O O O Ca Ca Ta O Ta O Ca Ta", "tags": "1010011110010111110000110000100011111101010100100001000111101011010101002212212212222111212111222221221121112122122111121111221212211121211112221111111111111111111111", "positions_angstrom": [[3.081, 5.309, 10.051], [8.64, 5.703, 7.475], [2.251, 9.806, 9.097], [5.654, 4.928, 6.666], [6.681, 10.021, 8.775], [5.924, 0.921, 9.043], [9.333, 2.626, 12.779], [3.035, 6.35, 11.303], [1.637, 4.836, 9.294], [6.353, 4.644, 8.112], [8.553, 8.902, 7.357], [0.169, 2.061, 12.125], [1.719, 0.686, 8.456], [8.983, 9.993, 12.937], [7.501, 6.157, 11.695], [9.611, 9.587, 11.544], [4.526, 0.764, 9.885], [0.641, 10.106, 11.424], [2.967, 1.622, 5.887], [2.766, 3.223, 5.576], [8.082, 9.222, 8.855], [2.188, 3.916, 7.945], [7.737, 7.709, 9.425], [1.182, 1.133, 11.27], [8.873, 7.211, 5.328], [7.969, 4.474, 8.322], [9.904, 9.843, 5.316], [2.728, 4.519, 6.53], [9.012, 4.18, 12.323], [0.227, 0.651, 5.857], [0.451, 7.987, 6.698], [4.494, 1.259, 5.394], [6.449, 3.796, 11.672], [8.968, 9.944, 10.027], [8.324, 4.472, 9.864], [2.935, 8.362, 9.267], [1.248, 1.582, 9.716], [6.604, 8.509, 11.617], [8.563, 2.838, 5.934], [2.698, 1.224, 11.843], [8.208, 5.837, 5.905], [6.84, 1.786, 10.071], [2.876, 1.287, 7.481], [5.296, 1.511, 12.268], [8.455, 3.114, 7.548], [5.592, 3.574, 5.8], [2.336, 5.989, 12.703], [9.53, 8.482, 6.144], [0.432, 0.506, 7.473], [6.58, 5.996, 5.857], [1.726, 0.815, 5.195], [2.272, 7.654, 10.592], [4.114, 5.325, 6.791], [0.811, 6.047, 8.484], [7.326, 1.817, 5.519], [7.813, 7.564, 11.011], [4.28, 9.615, 11.967], [4.158, 0.655, 11.48], [4.996, 8.366, 11.223], [1.43, 6.865, 7.232], [6.606, 2.18, 11.624], [1.761, 5.754, 6.081], [7.776, 4.631, 11.352], [0.703, 4.487, 10.519], [8.563, 4.352, 5.249], [4.533, 6.911, 11.755], [5.712, 1.647, 7.633], [4.539, 8.436, 9.653], [5.797, 2.002, 6.062], [9.342, 7.915, 11.496], [2.737, 7.598, 7.862], [9.898, 2.016, 5.553], [8.197, 3.054, 21.991], [9.671, 10.053, 23.376], [3.594, 9.897, 18.338], [9.673, 3.053, 23.376], [1.834, 8.303, 22.273], [6.826, 8.385, 20.118], [0.467, 4.801, 23.744], [2.947, 6.553, 21.988], [6.721, 6.543, 18.281], [5.668, 6.555, 21.794], [8.526, 1.304, 23.805], [3.274, 4.803, 23.802], [8.195, 6.556, 21.992], [3.78, 1.132, 16.239], [5.377, 3.029, 19.757], [2.29, 8.227, 17.814], [0.466, 8.304, 23.747], [4.248, 8.308, 20.275], [5.667, 10.054, 21.795], [5.21, 9.902, 19.734], [6.62, 3.082, 15.242], [0.194, 6.523, 19.653], [0.42, 3.052, 21.788], [5.715, 1.303, 23.751], [2.949, 3.054, 21.988], [8.526, 8.306, 23.805], [4.421, 3.052, 23.378], [1.056, 10.284, 18.008], [7.084, 1.305, 22.28], [3.273, 1.304, 23.801], [8.369, 8.35, 16.448], [9.489, 1.402, 19.775], [7.086, 4.804, 22.278], [6.496, 3.413, 17.951], [2.848, 4.801, 18.302], [10.445, 10.049, 19.709], [0.418, 10.052, 21.789], [6.835, 4.676, 20.169], [0.418, 6.554, 21.789], [8.527, 4.806, 23.804], [5.201, 6.682, 19.702], [7.082, 8.305, 22.281], [1.836, 4.802, 22.273], [1.488, 1.266, 20.162], [7.984, 4.897, 18.483], [2.696, 1.249, 18.55], [9.514, 4.792, 19.831], [4.418, 10.053, 23.379], [1.433, 8.295, 19.862], [4.285, 4.821, 19.799], [1.569, 4.798, 20.122], [4.971, 2.783, 16.494], [1.835, 1.304, 22.272], [9.671, 6.554, 23.376], [9.405, 8.226, 19.766], [5.715, 4.803, 23.748], [1.462, 3.001, 18.15], [4.418, 6.552, 23.379], [5.67, 3.053, 21.794], [7.87, 1.39, 18.355], [5.944, 1.019, 17.457], [8.699, 10.045, 18.367], [3.273, 8.303, 23.8], [8.508, 1.271, 16.337], [0.466, 1.304, 23.744], [6.771, 1.373, 20.082], [4.198, 1.236, 19.998], [8.574, 4.98, 16.245], [0.156, 3.077, 19.652], [2.946, 10.054, 21.989], [8.195, 10.054, 21.992], [5.714, 8.303, 23.754], [0.698, 8.084, 16.39], [0.138, 5.874, 12.336], [5.863, 9.716, 15.019], [9.959, 6.596, 15.925], [9.54, 2.809, 14.373], [7.967, 1.846, 12.426], [9.228, 6.58, 18.037], [9.008, 3.115, 17.917], [6.046, 9.07, 17.896], [0.767, 5.535, 15.229], [3.53, 8.547, 16.181], [3.767, 4.462, 16.334], [1.325, 6.233, 17.992], [3.714, 6.731, 18.233], [2.867, 6.148, 14.953], [10.006, 10.027, 16.318], [4.88, 9.946, 16.497], [9.29, 7.055, 14.284], [7.911, 8.168, 18.331], [3.938, 2.906, 18.273], [7.654, 8.704, 14.163], [8.37, 3.101, 15.822]]}, "structure_after_r2SCAN": {"cell_angstrom": [10.5, 10.5, 29.0], "elements": "O O O Si O Si Si Si Si O O O Si O O Si O O Si O Si O O Si O Si O Si O Si O O O O O Si O O Si O Si O O O O O O Si O O O O O O O Si O Si Si Si Si O Si O O O O O Si O O O O Hf O Hf Hf O O O O O O O O O Hf Hf O O O Hf O Hf O O O O Hf O Hf O O O Hf O Hf Hf O O O O Hf Hf Hf O Hf Hf O Hf O O O Hf Hf Hf O O O Hf O Hf O O O O O O O O Hf O O O O Ca O Ta O O O O O O O O O O Ca Ca Ta O Ta O Ca Ta", "tags": "1010011110010111110000110000100011111101010100100001000111101011010101002212212212222111212111222221221121112122122111121111221212211121211112221111111111111111111111", "positions_angstrom": [[3.1, 5.3, 9.974], [8.64, 5.703, 7.475], [2.263, 9.804, 9.087], [5.654, 4.928, 6.666], [6.681, 10.021, 8.775], [5.917, 0.915, 9.029], [9.388, 2.51, 12.698], [3.097, 6.33, 11.226], [1.642, 4.826, 9.272], [6.353, 4.644, 8.112], [8.553, 8.902, 7.357], [0.275, 2.022, 12.117], [1.719, 0.686, 8.456], [9.064, 9.773, 13.026], [7.522, 6.099, 11.648], [9.64, 9.486, 11.567], [4.532, 0.728, 9.873], [0.654, 10.048, 11.433], [2.967, 1.622, 5.887], [2.766, 3.223, 5.576], [8.082, 9.222, 8.855], [2.188, 3.916, 7.945], [7.754, 7.674, 9.356], [1.242, 1.054, 11.268], [8.873, 7.211, 5.328], [7.969, 4.474, 8.322], [9.904, 9.843, 5.316], [2.728, 4.519, 6.53], [9.046, 4.072, 12.308], [0.227, 0.651, 5.857], [0.451, 7.987, 6.698], [4.494, 1.259, 5.394], [6.506, 3.72, 11.736], [8.953, 9.901, 10.074], [8.331, 4.427, 9.86], [2.973, 8.373, 9.243], [1.274, 1.555, 9.734], [6.667, 8.448, 11.535], [8.563, 2.838, 5.934], [2.75, 1.117, 11.856], [8.208, 5.837, 5.905], [6.826, 1.812, 10.021], [2.876, 1.287, 7.481], [5.364, 1.416, 12.251], [8.455, 3.114, 7.548], [5.592, 3.574, 5.8], [2.412, 5.928, 12.606], [9.53, 8.482, 6.144], [0.432, 0.506, 7.473], [6.58, 5.996, 5.857], [1.726, 0.815, 5.195], [2.344, 7.66, 10.573], [4.114, 5.325, 6.791], [0.811, 6.047, 8.484], [7.326, 1.817, 5.519], [7.87, 7.482, 10.928], [4.345, 9.534, 11.92], [4.211, 0.578, 11.467], [5.06, 8.313, 11.139], [1.43, 6.865, 7.232], [6.654, 2.11, 11.595], [1.761, 5.754, 6.081], [7.812, 4.564, 11.359], [0.724, 4.443, 10.494], [8.563, 4.352, 5.249], [4.617, 6.845, 11.64], [5.712, 1.647, 7.633], [4.586, 8.432, 9.579], [5.797, 2.002, 6.062], [9.394, 7.826, 11.416], [2.737, 7.598, 7.862], [9.898, 2.016, 5.553], [7.973, 2.657, 21.601], [9.447, 9.656, 22.986], [3.385, 9.525, 17.943], [9.448, 2.656, 22.986], [1.609, 7.906, 21.883], [6.607, 8.0, 19.733], [0.242, 4.404, 23.354], [2.722, 6.156, 21.598], [6.524, 6.157, 17.902], [5.443, 6.158, 21.404], [8.301, 0.908, 23.414], [3.05, 4.406, 23.412], [7.971, 6.16, 21.602], [3.598, 0.755, 15.819], [5.166, 2.623, 19.365], [2.093, 7.863, 17.47], [0.242, 7.907, 23.356], [4.029, 7.923, 19.859], [5.442, 9.657, 21.405], [5.002, 9.53, 19.344], [6.437, 2.738, 14.882], [-0.008, 6.136, 19.279], [0.196, 2.656, 21.398], [5.49, 0.906, 23.361], [2.724, 2.657, 21.598], [8.302, 7.909, 23.415], [4.196, 2.655, 22.988], [0.851, 9.939, 17.616], [6.86, 0.908, 21.89], [3.049, 0.907, 23.411], [8.192, 7.976, 16.113], [9.267, 1.018, 19.422], [6.861, 4.407, 21.888], [6.33, 3.01, 17.563], [2.644, 4.394, 17.935], [10.238, 9.676, 19.314], [0.193, 9.655, 21.399], [6.611, 4.281, 19.784], [0.194, 6.157, 21.399], [8.303, 4.409, 23.414], [4.988, 6.299, 19.307], [6.858, 7.908, 21.891], [1.612, 4.405, 21.883], [1.265, 0.882, 19.771], [7.777, 4.526, 18.143], [2.48, 0.869, 18.167], [9.305, 4.412, 19.477], [4.193, 9.656, 22.989], [1.225, 7.911, 19.467], [4.08, 4.428, 19.41], [1.357, 4.406, 19.735], [4.779, 2.401, 16.111], [1.61, 0.907, 21.882], [9.447, 6.157, 22.986], [9.198, 7.845, 19.42], [5.491, 4.406, 23.358], [1.256, 2.624, 17.77], [4.194, 6.155, 22.988], [5.446, 2.656, 21.404], [7.673, 0.982, 18.006], [5.697, 0.633, 17.143], [8.513, 9.661, 18.001], [3.049, 7.906, 23.41], [8.255, 0.888, 16.002], [0.242, 0.907, 23.354], [6.543, 0.957, 19.708], [3.968, 0.85, 19.623], [8.427, 4.635, 15.922], [-0.061, 2.693, 19.27], [2.721, 9.657, 21.599], [7.97, 9.658, 21.602], [5.49, 7.906, 23.363], [0.496, 7.755, 16.095], [0.215, 5.712, 12.368], [5.676, 9.351, 14.665], [9.822, 6.228, 15.621], [9.524, 2.54, 14.3], [8.066, 1.693, 12.265], [9.033, 6.209, 17.705], [8.817, 2.728, 17.59], [5.849, 8.688, 17.513], [0.662, 5.268, 14.823], [3.335, 8.15, 15.81], [3.606, 4.078, 15.993], [1.106, 5.829, 17.598], [3.506, 6.33, 17.825], [2.868, 5.904, 14.79], [9.83, 9.705, 15.809], [4.666, 9.574, 16.123], [9.157, 6.74, 14.006], [7.727, 7.788, 17.975], [3.735, 2.512, 17.889], [7.505, 8.367, 13.923], [8.157, 2.744, 15.567]]}, "run_times": ["melt and quench of 2 cells with the learned potential PET-MAD, 64 runs (166 atoms): 2,098 to 5,606 s each on 4 vCPUs (AMD EPYC, Intel Xeon).", "r²SCAN relaxation, 128 runs (166 atoms): 123 to 838 s each on 16 vCPUs (AMD EPYC, Intel Xeon).", "HSE06 single point, 4 runs (166 atoms): 647 to 908 s each on 16 vCPUs (AMD EPYC, Intel Xeon)."]}